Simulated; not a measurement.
{"formula": "La2Co2AlC", "space_group": "Immm", "property": "magnetic ground state among collinear orders", "method": {"name": "r²SCAN", "program": "dft", "known_error": "On metals of V to Ni other than oxides and halides in our tests, it told rightly whether a magnet has a net moment or is an antiferromagnet in 82 of 96, made strong magnets' net moments 14% too large on average, and gave moments to 13 of 22 that have no magnetic order. Its competing phases and elements may have used any of our builds. Put on one zero, their energies agreed within 0.13 meV per atom in nine of ten, but about one magnetic run in fifty ended in another state."}, "notes": ["The moments are spins alone, and a site's is that within a sphere whose radius is about 0.4 of its atom's shortest bond.", "Plain r²SCAN's moments in the antiferromagnetic metals that we tested were about right where the measured ones are large, but 1 to 2 μB too high where those are about 2 μB or less. Plain r²SCAN also gives moments, small or large, to many metals that have no magnetic order."], "caution": "Some of these results are doubtful; see the notes after them.", "structure": {"cell": {"a": 4.216, "b": 6.024, "c": 9.065}, "sites": [["La", "4i", 0, 0, 0.3109], ["Co", "4g", 0, 0.2056, 0], ["Al", "2b", 0, 0.5, 0.5], ["C", "2d", 0.5, 0, 0.5]], "relaxed_in": "r²SCAN", "starting_structure": "a calculated one, made by putting other elements into a structure from the Materials Project or the Crystallography Open Database and relaxing it with the learned potential PET-OMat"}, "values": {"magnetic_order": "antiferromagnetic", "kind_of_order_is_decided_in_this_method": true, "net_moment_μB_per_formula_unit": 0.0, "site_moments_μB": {"Co": [0.72, -0.72]}, "list_of_orders": [{"order": "the ground state's order (spins opposed in none of the Co–Co pairs at 2.52 Å, all at 3.51 Å and all at 4.19 Å)", "energy_meV_per_magnetic_atom": -8.5}, {"order": "spins opposed in none of the Co–Co pairs at 2.52 Å, all at 3.51 Å and none at 4.19 Å", "energy_meV_per_magnetic_atom": -4.2}, {"order": "spins opposed in all of the Co–Co pairs at 2.52 Å, all at 3.51 Å and all at 4.19 Å (0.3 μB on Co)", "energy_meV_per_magnetic_atom": -0.4}, {"order": "no moments", "energy_meV_per_magnetic_atom": 0}]}, "ground_state": {"method": "r²SCAN", "program": "dft", "energy_above_hull_meV_per_atom": 0}, "notes_on_the_results": {"notes": ["By their coarse meshes of k-points, the list's energies can be several meV off.", "Spins are parallel out to 2.48 Å, and opposed in all of the Co–Co pairs at 3.55 Å and in all at 4.22 Å. The spins form (110) layers 1.4 to 2.0 Å apart, two up and two down. DFT often gives a metal weak moments that the real one lacks, so this one's may not be real.", "This is the lowest state found from 12 collinear starts. The list's distances and energies, per Co, are from rougher runs with fewer k-points, on the structure relaxed from parallel spins. With the two compared states relaxed and with the full k-points, this state lies 13.2 meV per Co below the state without moments."]}}